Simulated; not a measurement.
{"material": "NiAl on diamond(001)", "family": "contacts to diamond", "design": {"semiconductor": "diamond", "face": "(001)", "contact": "NiAl", "termination": null}, "name": "NiAl on diamond(001)", "semiconductor": "diamond", "semiconductor_face": "(001)", "contact": "NiAl", "contact_structure": "CsCl type", "contact_space_group": "Pm-3m", "spin": "none, so any magnetic order is left out", "terminating_element": null, "segregated_element": null, "method": "Periodic cells of alternating semiconductor and contact, each with two interfaces and its own orientation of the contact, which takes the strain. The learned potential PET-MAD chose each cell's endings and arrangement. Our DFT code then relaxed all but the semiconductor's middle in r²SCAN (PAW, 480 eV). A barrier joins r²SCAN's Fermi level to the bulk's HSE06 band edges through the electrostatic potential in that middle, with spin–orbit coupling in the valence edge. It and the interface energy are means of the cell's two interfaces. The interface energy is against the bulk semiconductor and the strained contact, whose strain energy is the learned potential's, at the chemical potentials given, which are in the middle of any range that is left free, and against the pure element for any added atoms. That with no reservoir has each cell at the potentials that favour it least, of those that the two crystals allow. A relaxation has settled once its forces are under 0.12 eV/Å and the next step promises under 0.03 eV, or once they are under 0.35 eV/Å and two steps have gained under 0.03 eV.", "check_against_measurements": {"summary": "This method failed its comparison with measurements on such contacts. Against published hole barriers of 38 contacts on bare or terminated diamond, it was 0.62 eV off (root mean square), and 0.31 eV too high on average. The difference between two contacts or terminations was 0.66 eV off, which ties with the 0.67 eV of predicting none. Compounds and interface energies are unchecked. That comparison came before terminated faces were made to keep their order, and a rerun of most of those cases was no better. The calculated gap is 5.30 eV, against a measured 5.47 (as quoted by Baumann and Nemanich, Journal of Applied Physics 83, 2072, 1998). So these values are this method's, and aren't known to be a real contact's.", "properties": {}}, "notes": ["with one cell, the barrier is that of the arrangement found, and another search could give a different one", "every interface is clean and at 0 K; the search lets the outer 3 to 4 Å of each crystal mix, which for a reactive metal can take up most or all of the contact, as that may be only 11 Å thick", "the search is short and can miss the lowest arrangement, and the barriers have no image lowering or band bending", "the k-mesh is shifted to leave out the zone's centre, so states at a band's very edge aren't sampled; a negative barrier means that the Fermi level lies in the band, and its size is rough", "VASP supplied the band edges' small steps from the k-mesh to the true extrema, and the spin–orbit shift"], "electron_barrier_eV": 4.46, "hole_barrier_eV": 0.84, "hse06_band_gap_eV": 5.3, "interface_energy_J_per_m2": 4.23, "interface_energy_with_no_reservoir_J_per_m2": 4.91, "values_are": "means over the cells", "cells_without_a_result": 0, "barrier_standard_error_eV": 0.14, "barrier_standard_error_is": "from the 0.14 eV by which such a contact's cells usually scatter", "chemical_potentials_against_the_elements_eV": {"C": 0.0, "Ni": -0.68, "Al": -0.68}, "cells": [{"contact_face": "(100)", "contact_strains_percent": [-1.7, -1.7], "area_angstrom2": 31.7, "formula": "C102Al20Ni16", "electron_barrier_eV": 4.46, "hole_barrier_eV": 0.84, "interface_energy_J_per_m2": 4.23, "k_mesh": [6, 6, 1], "largest_force_eV_per_angstrom": 0.319, "relaxation_settled": true, "thickest_mixed_layer_angstrom": 0.0, "contact_atoms": 36, "contact_atoms_over_3.6_angstrom_from_the_semiconductors": 22, "structure_from_the_learned_potential": {"lattice_angstrom": [[2.518, 5.035, 0.0], [-5.035, 2.518, 0.0], [-1.258, 0.007, 32.466]], "species": ["Al", "Al", "Al", "Al", "Ni", "Ni", "Ni", "Ni", "Al", "Al", "Al", "Al", "C", "C", "C", "C", "C", "C", "C", "C", "C", "C", "C", "C", "C", "C", "C", "C", "C", "C", "C", "C", "C", "C", "C", "C", "C", "C", "C", "C", "C", "C", "C", "C", "C", "C", "C", "C", "C", "C", "C", "C", "C", "C", "C", "C", "C", "C", "C", "C", "C", "C", "C", "C", "C", "C", "C", "C", "C", "C", "C", "C", "C", "C", "C", "C", "C", "C", "C", "C", "C", "C", "C", "C", "C", "C", "C", "C", "C", "C", "C", "C", "C", "C", "C", "C", "C", "C", "C", "C", "C", "C", "C", "C", "C", "C", "C", "C", "C", "C", "C", "C", "C", "C", "Al", "Al", "Al", "Al", "Ni", "Ni", "Ni", "Ni", "Al", "Al", "Al", "Al", "Ni", "Ni", "Ni", "Ni", "Al", "Al", "Al", "Al", "Ni", "Ni", "Ni", "Ni"], "cartesian_positions_angstrom": [[-1.897, 3.137, -12.868], [1.901, 4.388, -12.868], [-0.631, 5.66, -12.865], [0.634, 1.864, -12.862], [-1.261, 1.245, -11.469], [-2.515, 5.021, -11.44], [0.002, 3.762, -11.368], [-3.773, 2.5, -11.317], [1.773, 4.597, -9.905], [-1.77, 2.934, -9.912], [-0.837, 5.487, -9.82], [0.844, 2.046, -9.819], [-3.783, 2.514, -9.343], [1.245, 2.907, -7.976], [-3.779, 2.52, -7.976], [-1.249, 4.644, -7.972], [1.278, 4.584, -7.962], [-1.28, 2.962, -7.968], [-2.52, 2.581, -7.146], [-2.518, 7.487, -7.146], [-2.52, 5.038, -7.15], [0.019, 4.935, -7.141], [-0.021, 2.615, -7.144], [-0.02, 1.273, -6.296], [-2.486, 1.241, -6.292], [-2.578, 3.799, -6.211], [-2.461, 6.273, -6.204], [-0.003, 3.772, -6.154], [-1.253, 1.253, -5.38], [-3.802, 3.784, -5.352], [-1.227, 6.289, -5.353], [1.27, 3.765, -5.319], [-1.278, 3.782, -5.32], [-3.779, 2.518, -4.463], [1.269, 5.034, -4.455], [-1.269, 2.511, -4.459], [1.253, 2.514, -4.442], [-1.251, 5.037, -4.444], [0.0, 5.036, -3.561], [-2.518, 2.518, -3.561], [-2.518, 5.036, -3.561], [0.0, 0.0, -3.561], [0.0, 2.518, -3.561], [0.0, 6.294, -2.67], [-2.518, 3.777, -2.67], [-2.518, 6.294, -2.67], [0.0, 1.259, -2.67], [0.0, 3.777, -2.67], [1.259, 3.777, -1.78], [-1.259, 1.259, -1.78], [-1.259, 3.777, -1.78], [-1.259, 6.294, -1.78], [-3.777, 3.777, -1.78], [1.259, 5.036, -0.89], [-1.259, 2.518, -0.89], [-1.259, 5.036, -0.89], [-3.777, 2.518, -0.89], [1.259, 2.518, -0.89], [-2.518, 5.036, 0.0], [0.0, 0.0, 0.0], [0.0, 2.518, 0.0], [0.0, 5.036, 0.0], [-2.518, 2.518, 0.0], [-2.518, 6.294, 0.89], [0.0, 1.259, 0.89], [0.0, 3.777, 0.89], [-2.518, 1.259, 0.89], [-2.518, 3.777, 0.89], [-1.259, 3.777, 1.78], [-1.259, 6.294, 1.78], [-3.777, 3.777, 1.78], [1.259, 3.777, 1.78], [-1.259, 1.259, 1.78], [-1.259, 5.036, 2.67], [-3.777, 2.518, 2.67], [1.259, 2.518, 2.67], [1.259, 5.036, 2.67], [-1.259, 2.518, 2.67], [0.0, 2.518, 3.561], [0.0, 5.036, 3.561], [-2.518, 2.518, 3.561], [-2.518, 5.036, 3.561], [0.0, 0.0, 3.561], [-2.524, 6.293, 4.452], [-0.0, 6.294, 4.44], [-0.007, 3.775, 4.455], [-0.005, 1.258, 4.453], [-2.514, 3.78, 4.449], [-1.263, 1.254, 5.336], [-1.261, 6.297, 5.325], [-3.765, 3.777, 5.336], [-1.263, 3.779, 5.346], [1.242, 3.768, 5.346], [-3.764, 2.512, 6.201], [1.234, 5.036, 6.21], [-1.234, 2.512, 6.234], [-1.297, 5.048, 6.233], [1.256, 2.51, 6.263], [-2.52, 7.548, 7.037], [-0.07, 5.065, 7.09], [-2.465, 2.498, 7.091], [-2.549, 5.048, 7.181], [0.022, 2.508, 7.177], [0.011, 1.16, 8.022], [-2.54, 6.394, 8.03], [-2.524, 3.708, 8.038], [-0.008, 6.297, 8.034], [0.001, 3.85, 8.03], [-3.768, 3.329, 8.852], [1.239, 4.224, 8.86], [-1.255, 0.871, 8.862], [-1.261, 3.79, 8.865], [-1.274, 6.688, 8.864], [-1.263, 3.78, 10.236], [-1.673, 5.833, 10.706], [-0.836, 1.716, 10.708], [-3.261, 3.353, 10.798], [0.749, 4.198, 10.802], [-1.252, 3.771, 12.209], [-2.515, 7.549, 12.26], [0.002, 6.291, 12.332], [-3.778, 5.032, 12.366], [-1.883, 5.65, 13.756], [-0.63, 1.892, 13.758], [-3.133, 3.138, 13.761], [0.621, 4.406, 13.762], [-3.773, 5.03, 15.205], [-1.256, 3.771, 15.242], [-2.515, 7.547, 15.201], [0.002, 6.289, 15.208], [0.633, 4.399, 16.68], [-1.886, 5.658, 16.68], [-0.626, 1.882, 16.68], [-3.144, 3.141, 16.68], [-3.774, 5.028, 18.152], [-1.256, 3.769, 18.16], [-2.515, 7.547, 18.117], [0.003, 6.287, 18.153]]}, "structure_relaxed_in_r2scan": {"lattice_angstrom": [[2.518, 5.035, 0.0], [-5.035, 2.518, 0.0], [-1.261, 0.007, 32.49]], "species": ["Al", "Al", "Al", "Al", "Ni", "Ni", "Ni", "Ni", "Al", "Al", "Al", "Al", "C", "C", "C", "C", "C", "C", "C", "C", "C", "C", "C", "C", "C", "C", "C", "C", "C", "C", "C", "C", "C", "C", "C", "C", "C", "C", "C", "C", "C", "C", "C", "C", "C", "C", "C", "C", "C", "C", "C", "C", "C", "C", "C", "C", "C", "C", "C", "C", "C", "C", "C", "C", "C", "C", "C", "C", "C", "C", "C", "C", "C", "C", "C", "C", "C", "C", "C", "C", "C", "C", "C", "C", "C", "C", "C", "C", "C", "C", "C", "C", "C", "C", "C", "C", "C", "C", "C", "C", "C", "C", "C", "C", "C", "C", "C", "C", "C", "C", "C", "C", "C", "C", "Al", "Al", "Al", "Al", "Ni", "Ni", "Ni", "Ni", "Al", "Al", "Al", "Al", "Ni", "Ni", "Ni", "Ni", "Al", "Al", "Al", "Al", "Ni", "Ni", "Ni", "Ni"], "cartesian_positions_angstrom": [[-1.905, 3.145, -12.912], [1.912, 4.392, -12.912], [-0.642, 5.675, -12.904], [0.648, 1.863, -12.904], [-1.256, 1.252, -11.499], [-2.514, 5.028, -11.457], [0.003, 3.769, -11.423], [-3.773, 2.51, -11.332], [1.773, 4.599, -9.914], [-1.767, 2.941, -9.914], [-0.818, 5.507, -9.818], [0.824, 2.033, -9.819], [-3.774, 2.511, -9.329], [1.254, 2.9, -7.974], [-3.773, 2.513, -7.948], [-1.248, 4.656, -7.963], [1.277, 4.585, -7.967], [-1.277, 2.972, -7.967], [-2.52, 2.578, -7.141], [-2.509, 7.488, -7.142], [-2.52, 5.034, -7.142], [0.023, 4.939, -7.133], [-0.017, 2.618, -7.142], [-0.026, 1.279, -6.296], [-2.494, 1.242, -6.29], [-2.574, 3.8, -6.208], [-2.46, 6.266, -6.207], [-0.001, 3.774, -6.15], [-1.258, 1.257, -5.376], [-3.81, 3.778, -5.348], [-1.228, 6.288, -5.347], [1.275, 3.763, -5.321], [-1.276, 3.785, -5.321], [-3.776, 2.515, -4.454], [1.268, 5.03, -4.459], [-1.267, 2.52, -4.459], [1.257, 2.513, -4.444], [-1.258, 5.034, -4.444], [0.0, 5.036, -3.561], [-2.518, 2.518, -3.561], [-2.518, 5.036, -3.561], [0.0, 0.0, -3.561], [0.0, 2.518, -3.561], [0.0, 6.294, -2.67], [-2.518, 3.777, -2.67], [-2.518, 6.294, -2.67], [0.0, 1.259, -2.67], [0.0, 3.777, -2.67], [1.259, 3.777, -1.78], [-1.259, 1.259, -1.78], [-1.259, 3.777, -1.78], [-1.259, 6.294, -1.78], [-3.777, 3.777, -1.78], [1.259, 5.036, -0.89], [-1.259, 2.518, -0.89], [-1.259, 5.036, -0.89], [-3.777, 2.518, -0.89], [1.259, 2.518, -0.89], [-2.518, 5.036, 0.0], [0.0, 0.0, 0.0], [0.0, 2.518, 0.0], [0.0, 5.036, 0.0], [-2.518, 2.518, 0.0], [-2.518, 6.294, 0.89], [0.0, 1.259, 0.89], [0.0, 3.777, 0.89], [-2.518, 1.259, 0.89], [-2.518, 3.777, 0.89], [-1.259, 3.777, 1.78], [-1.259, 6.294, 1.78], [-3.777, 3.777, 1.78], [1.259, 3.777, 1.78], [-1.259, 1.259, 1.78], [-1.259, 5.036, 2.67], [-3.777, 2.518, 2.67], [1.259, 2.518, 2.67], [1.259, 5.036, 2.67], [-1.259, 2.518, 2.67], [0.0, 2.518, 3.561], [0.0, 5.036, 3.561], [-2.518, 2.518, 3.561], [-2.518, 5.036, 3.561], [0.0, 0.0, 3.561], [-2.521, 6.294, 4.448], [0.007, 6.296, 4.44], [0.007, 3.776, 4.45], [0.015, 1.26, 4.448], [-2.508, 3.776, 4.448], [-1.248, 1.257, 5.328], [-1.258, 6.29, 5.325], [-3.756, 3.771, 5.343], [-1.252, 3.775, 5.345], [1.254, 3.767, 5.348], [-3.758, 2.505, 6.207], [1.251, 5.038, 6.206], [-1.227, 2.509, 6.239], [-1.283, 5.041, 6.239], [1.266, 2.508, 6.27], [-2.513, 7.544, 7.046], [-0.05, 5.052, 7.1], [-2.46, 2.488, 7.1], [-2.536, 5.053, 7.187], [0.03, 2.492, 7.182], [0.026, 1.156, 8.027], [-2.533, 6.385, 8.032], [-2.507, 3.712, 8.035], [-0.001, 6.289, 8.035], [-0.002, 3.83, 8.037], [-3.754, 3.332, 8.859], [1.246, 4.223, 8.857], [-1.248, 0.874, 8.855], [-1.255, 3.774, 8.837], [-1.266, 6.682, 8.859], [-1.259, 3.775, 10.214], [-1.695, 5.815, 10.705], [-0.818, 1.736, 10.704], [-3.263, 3.345, 10.803], [0.748, 4.206, 10.801], [-1.256, 3.775, 12.217], [-2.516, 7.552, 12.308], [0.002, 6.293, 12.342], [-3.776, 5.034, 12.384], [-1.872, 5.646, 13.788], [-0.643, 1.905, 13.788], [-3.125, 3.14, 13.796], [0.611, 4.411, 13.796], [-3.775, 5.034, 15.175], [-1.257, 3.775, 15.271], [-2.516, 7.552, 15.193], [0.001, 6.293, 15.2], [0.631, 4.405, 16.686], [-1.887, 5.664, 16.686], [-0.628, 1.887, 16.686], [-3.146, 3.146, 16.686], [-3.775, 5.034, 18.174], [-1.257, 3.776, 18.18], [-2.516, 7.552, 18.101], [0.002, 6.293, 18.198]]}}], "notes_on_the_results": {"notes": ["the search could add or remove atoms at the chemical potentials given, as if from a reservoir, and the interface energy includes what that gained; had the two crystals been their only source, with pure elements left over, the same cells would give 4.91 J/m², or less if those elements reacted in turn"]}, "run_times": ["structure search with the learned potential PET-MAD (138 atoms): 742 s on 16 vCPUs (AMD EPYC).", "r²SCAN relaxation in our DFT code (138 atoms): 114 s on 16 vCPUs (Intel Xeon).", "r²SCAN single point in our DFT code (138 atoms): 743 s on 16 vCPUs (Intel Xeon)."]}